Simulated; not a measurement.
{"formula": "HfV6Ga6", "space_group": "Immm", "property": "electric field gradients and quadrupole couplings", "method": {"name": "r²SCAN", "program": "dft", "known_error": "In our tests on 74 crystals, none a known magnet or with a U, 83 quadrupole couplings lay typically 10% from the measured ones, but small ones can be far off, and in four salts with nearly degenerate d orbitals Fe's Mössbauer splittings were mostly 1.6 to 3 times too large."}, "notes": ["The gradients are for atoms at rest. Vzz is the tensor's principal value of largest size. A coupling is the size of eQVzz/h, for the isotope's tabulated quadrupole moment Q (Stone, IAEA, INDC(NDS)-0833, 2021). A site's number counts its element's sites in the structure's order.", "Spin–orbit coupling is left out, which can move the gradients at and beside Hf. In our tests it moved some heavy elements' by next to nothing, and Bi's in Bi₂Se₃ by over half.", "The gradients are those of the magnetic state, whose order, uneven filling of the orbitals or slight distortion can give a site a gradient or an asymmetry that the structure's symmetry forbids. Where it makes a site's atoms differ, the largest is given. An NQR line leaves out the hyperfine field of that order, which would split it.", "The remaining notes are on the crystal's structure and ground state.", "r²SCAN can give a metal moments that are too large, or that the real one lacks, and can choose the wrong order."], "caution": "Some of these results are doubtful; see the notes after them.", "values": {"sites": {"Hf": {"Vzz_1e21_V_per_m2": -5.12, "asymmetry": 0.66, "isotope": "177Hf", "quadrupole_coupling_size_MHz": 417, "highest_NQR_line_MHz": 85.2}, "V1": {"Vzz_1e21_V_per_m2": -5.12, "asymmetry": 0.61, "isotope": "51V", "quadrupole_coupling_size_MHz": 6.44, "highest_NQR_line_MHz": 1.33}, "V2": {"Vzz_1e21_V_per_m2": 4.78, "asymmetry": 0.92, "isotope": "51V", "quadrupole_coupling_size_MHz": 6.01, "highest_NQR_line_MHz": 1.17}, "Ga1": {"Vzz_1e21_V_per_m2": -14.9, "asymmetry": 0.59, "Vzz_axis": "along c", "isotope": "69Ga", "quadrupole_coupling_size_MHz": 61.5, "highest_NQR_line_MHz": 32.5}, "Ga2": {"Vzz_1e21_V_per_m2": -12.5, "asymmetry": 0.68, "Vzz_axis": "along c", "isotope": "69Ga", "quadrupole_coupling_size_MHz": 51.7, "highest_NQR_line_MHz": 27.8}, "Ga3": {"Vzz_1e21_V_per_m2": 15.1, "asymmetry": 0.2, "Vzz_axis": "along c (towards a neighbouring Hf)", "isotope": "69Ga", "quadrupole_coupling_size_MHz": 62.5, "highest_NQR_line_MHz": 31.5}}}, "structure": {"cell": {"a": 5.156, "b": 8.824, "c": 8.859}, "sites": [["Hf", "2a", 0, 0, 0], ["V", "4j", 0.5, 0, 0.2428], ["V", "8k", 0.25, 0.25, 0.25], ["Ga", "4g", 0, 0.337, 0], ["Ga", "4h", 0, 0.3284, 0.5], ["Ga", "4i", 0, 0, 0.3139]], "relaxed_in": "r²SCAN", "starting_structure": "a calculated one from the Alexandria database"}, "ground_state": {"method": "r²SCAN", "program": "dft", "energy_above_hull_meV_per_atom": 91, "magnetic_order": "ferrimagnetic", "kind_of_order_is_decided_in_this_method": false}, "notes_on_the_results": {"notes": ["By Löwdin's projections, Ga1's p orbital along the axis of Vzz holds 0.99 electrons, and the two across it 0.68 each on average; Ga2's p orbital along the axis of Vzz holds 1.00 electrons, and the two across it 0.76 each on average; Ga3's p orbital along the axis of Vzz holds 0.61 electrons, and the two across it 0.90 each on average. These counts move charge from anions to cations, so they compare only between sites with like neighbours, and to about 0.03 electron. In our tests such counts followed large changes of a gradient, but not always those of about 10%.", "At Hf, V1 and V2, a coarser mesh of k-points may change the gradient by up to a quarter, or by 0.04 × 10²¹ V/m² where it is small.", "Where the asymmetry is near 1, Vzz's sign and axis say little.", "The remaining notes are on the crystal's structure and ground state.", "The magnetic order is undecided, since the lowest states are too close to rank with confidence."]}, "run_times": {"this_property": ["r²SCAN single point with electric field gradients, 2 runs (13 atoms, spin-polarised): 96 s (500 k-points) and 2.1 min (1,215 k-points) on 16 vCPUs.", "r²SCAN single point (13 atoms, 500 k-points, spin-polarised): 95 s on 16 vCPUs (Intel Xeon).", "Together these used 85 vCPU-minutes."]}}